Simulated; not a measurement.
{"property": "how strain changes a point defect's energies", "host": "B2 RuAl", "formula": "RuAl", "defect": "Co on a site of Ru", "symbol": "Co_Ru", "method": "Plane-wave PAW DFT, in a supercell of 128 sites with 6×6×6 k-points, Methfessel–Paxton smearing of 0.2 eV and the defect's own symmetry, at 0 K and without vibrations, dispersion or spin–orbit coupling. It started on that site and was rattled and relaxed, and no other site was searched. PBEsol relaxed the atoms to 0.005 eV/Å without strain, and to 0.01 at each strain of the series. r²SCAN and RPBE each moved the atoms again, without strain. Each method has its own lattice and elastic constants, and its cutoff's middle is 390 eV in PBEsol, 570 eV in r²SCAN and 390 eV in RPBE. Each relaxed cell was searched for lower electronic states of that symmetry. A strained one starts from the unstrained structure and magnetic order, so another form may come lower under strain. Dipoles come from the stress less the perfect supercell's, averaged over the defect's own symmetry.", "known_error": "On about 4×4×4 k-points the main method (PBEsol, or RPBE in Fe, Co and Ni) missed 63 measured volumes of solutes and vacancies in elemental metals by just over 25% of their mean size on average, with every clear sign right, which narrowly fails a mark that was set beforehand. It was worst in iron and for both vacancies that were checked, whose contractions came out about twice the measured ones. No compound was checked. The series' departures from straight lines depend on the k-mesh, and are unsure.", "definitions": "Strain and stress are positive in tension. The conventional cell's a lies along x and its b in the plane of x and y, and tensors are listed as xx, yy, zz, yz, xz and xy. The elastic dipole is minus the formation energy's slope in the strain, with the atoms' chemical potentials fixed. The relaxation volume is that energy's slope in the pressure, where 1 Å³ is 6.24 meV/GPa. It's the crystal's change of volume at a fixed number of sites. An atom's listed neighbours are only its nearest, and may leave out bonds that are over about a tenth longer. Under biaxial strain the crystal is a film on the named plane with a free face, and under uniaxial stress a bar along the named direction with free sides, both by linear elasticity.", "notes": [], "host_crystal": {"space_group": "Pm-3m", "a_b_c_Å": {"PBEsol": [2.976, 2.976, 2.976], "r²SCAN": [2.983, 2.983, 2.983], "RPBE": [3.021, 3.021, 3.021]}, "volume_per_atom_Å3": {"PBEsol": 13.18, "r²SCAN": 13.27, "RPBE": 13.79}, "bulk_modulus_GPa": {"PBEsol": 219, "r²SCAN": 221, "RPBE": 194}, "elastic_constants_in_PBEsol_GPa": {"C11": 337, "C12": 160, "C44": 136}}, "structure_in_PBEsol": {"point_group_within_0.04_Å": "m-3m", "in_words": "One Co has 8 Al at 2.55 Å, and lies on a site of Ru, which in the perfect crystal has 8 neighbours at a mean 2.58 Å.", "nearest_atoms_Å": ["Co 0.00 0.00 0.00", "Al 1.47 1.47 1.47", "Al -1.47 1.47 1.47", "Al -1.47 -1.47 1.47", "Al 1.47 1.47 -1.47", "Al -1.47 1.47 -1.47", "Al 1.47 -1.47 1.47", "Al -1.47 -1.47 -1.47", "Al 1.47 -1.47 -1.47"]}, "change_in_the_cell's_moment_μB": {"PBEsol": 0.0, "r²SCAN": 0.5, "RPBE": 0.0}, "guest's_moment_μB": {"PBEsol": 0.0, "r²SCAN": 0.7, "RPBE": 0.0}, "Bader_charges_and_volumes_in_PBEsol": "Co -1.20 e and 16.0 Å³; the perfect host's Al +1.95 e and 5.3 Å³; the perfect host's Ru -1.95 e and 21.1 Å³", "elastic_dipole_eV": {"PBEsol": [-4.4, -4.4, -4.4, 0.0, 0.0, 0.0], "r²SCAN": [-4.0, -4.0, -4.0, 0.0, 0.0, 0.0], "RPBE": [-3.8, -3.8, -3.8, 0.0, 0.0, 0.0]}, "relaxation_volume_Å3": {"PBEsol": -3.2, "r²SCAN": -2.9, "RPBE": -3.2}, "slopes_of_the_formation_energy": {"meV_per_%_of_biaxial_strain": {"(0 0 1)": {"PBEsol": 46, "r²SCAN": 44, "RPBE": 41}}, "meV_per_%_of_strain_under_uniaxial_stress": {"[1 0 0]": {"PBEsol": 16, "r²SCAN": 15, "RPBE": 14}}}, "agreement_of_the_methods": "Each of the defect's volumes and slopes has 3 methods. Of the 3 that aren't close to zero, they agree on every sign, and their range is a median 12% of the largest size.", "series_in_PBEsol": {"hydrostatic_pressure": {"volume_change_%": [-1.5, 0.0, 1.5], "pressure_GPa": [3.41, 0.0, -3.17], "defect": {"change_in_formation_energy_meV": [-69, 0, 64], "mean_distance_from_Co_to_its_8_nearest_Al_Å": [2.535, 2.547, 2.56]}}, "biaxial_strain_on_(0 0 1)": {"strain_%": [-2.0, -1.0, 0.0, 1.0, 2.0], "stress_GPa": [-7.35, -3.56, 0.0, 3.35, 6.53], "volume_change_per_unit_strain": 1.05, "defect": {"change_in_formation_energy_meV": [-108, -50, 0, 43, 80], "mean_distance_from_Co_to_its_8_nearest_Al_Å": [2.527, 2.537, 2.547, 2.558, 2.568]}}, "uniaxial_stress_along_[1 0 0]": {"strain_%": [-1.0, 0.0, 1.0], "stress_GPa": [-2.4, 0.0, 2.28], "volume_change_per_unit_strain": 0.36, "defect": {"change_in_formation_energy_meV": [-17, 0, 14], "mean_distance_from_Co_to_its_8_nearest_Al_Å": [2.544, 2.547, 2.551]}}}, "run_times": ["PBEsol relaxation, in the DFT code (128 atoms): 66 s on 32 vCPUs (AMD EPYC).", "PBEsol relaxation and search for lower states of the perfect supercell, in the DFT code (128 atoms): 69 s on 32 vCPUs (AMD EPYC).", "PBEsol relaxation and search for lower states, in the DFT code (128 atoms): 143 s on 32 vCPUs (AMD EPYC).", "PBEsol relaxations and searches for lower states under strain of the perfect supercell, in the DFT code, 3 runs (128 atoms): 167 to 805 s each on 32 vCPUs (AMD EPYC).", "PBEsol relaxations and searches for lower states under strain, in the DFT code, 3 runs (128 atoms): 244 to 841 s each on 32 vCPUs (AMD EPYC).", "r²SCAN relaxation and search for lower states of the perfect supercell, in the DFT code (128 atoms): 201 s on 32 vCPUs (AMD EPYC).", "r²SCAN relaxation and search for lower states, in the DFT code (128 atoms): 298 s on 32 vCPUs (Intel Xeon).", "RPBE relaxation and search for lower states of the perfect supercell, in the DFT code (128 atoms): 80 s on 32 vCPUs (AMD EPYC).", "RPBE relaxation and search for lower states, in the DFT code (128 atoms): 160 s on 32 vCPUs (AMD EPYC)."]}